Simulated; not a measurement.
{"formula": "SiAs2", "space_group": "C2/m", "property": "band gap", "method": {"name": "HSE06, without phonons or spin–orbit coupling, but for the values that name the coupling", "program": "dft", "known_error": "In our tests on 27 semiconductors to which it gave under 1 eV, HSE06 missed the measured gap by 0.2 eV on average."}, "notes": ["HSE06's band edges were sought on its k-mesh, at points where the ground state's bands lie at or near their edges, and where its own levels pointed to a narrower gap. So a place that symmetry doesn't fix is usually taken from those bands, and is only rough.", "Coordinates of k are in the reciprocal axes of the conventional cell."], "caution": "The crystal's structure or ground state is in some doubt; see the notes after the results.", "structure": {"cell": {"a": 12.153, "b": 3.645, "c": 6.917, "beta": 111.79}, "sites": [["Si", "4i", 0.1951, 0, 0.1123], ["As", "4i", 0.1743, 0, 0.4405], ["As", "4i", 0.3943, 0, 0.1137]], "relaxed_in": "r²SCAN+rVV10", "starting_structure": "a calculated one from the Alexandria database"}, "values": {"band_gap_eV": 0.89, "gap_type": "indirect", "valence_top_at": "zone-boundary point k = (0, 0, 0.5)", "conduction_bottom_at": "zone-boundary point k = (1, 0, 0)", "least_direct_gap_eV": 1.37, "least_direct_gap_at": "near k = (0.72, 0, −0.21)", "band_gap_with_spin_orbit_eV": 0.88}, "ground_state": {"method": "r²SCAN+rVV10", "program": "dft", "energy_above_hull_meV_per_atom": 87, "band_gap_eV": 0.62, "magnetic_order": "none"}, "notes_on_the_results": {"notes": ["The gap with spin–orbit coupling is HSE06's, less the 0.01 eV that the coupling takes from the gap in r²SCAN on this structure.", "The remaining notes are on the crystal's structure and ground state.", "The crystal lies 87 meV per atom above another structure of this formula, one from the Materials Project in space group Pbam."]}, "run_times": {"this_property": ["HSE06 single point with band energies (6 atoms, 108 k-points, bands at 8 k-points): 16 s on 16 vCPUs (AMD EPYC).", "r²SCAN single point, 2 runs (6 atoms): 6 s (80 k-points) and 10 s (288 k-points) on 4 vCPUs.", "r²SCAN single point with band energies (6 atoms, 200 k-points, bands at 239 k-points): 5 s on 16 vCPUs (AMD EPYC).", "r²SCAN single point with band energies, 2 runs (6 atoms, 200 k-points): 9 s (bands at 11 k-points) and 11 s (bands at 43 k-points) on 4 vCPUs (AMD EPYC).", "r²SCAN+SOC single point with band energies (6 atoms, 108 k-points, with a search for the band edges over many further k-points): 6 s on 16 vCPUs (AMD EPYC).", "Together these used 9.6 vCPU-minutes.", "Of these, the runs added for a study of the band edges with spin–orbit coupling (methods run: r²SCAN, r²SCAN+SOC) used 5.3 vCPU-minutes.", "A calculation may also rest on runs that weren't added for it."]}}